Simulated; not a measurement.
{"formula": "RbAl(SeO4)2", "space_group": "P-3m1", "property": "orbital make-up of the electronic states", "method": {"name": "r²SCAN, with Löwdin's projections of the states", "program": "our DFT code", "known_error": "In our tests on 61 crystals, our DFT code and VASP agreed within 0.05 eV on a centre and 1 point on a share nine times in ten, but another choice of orbitals often changes a share by 10 to 60% of itself, and typically moves a centre by 0.1 eV, or by 0.3 for an early metal's d and 0.7 for a metal's p."}, "notes": ["Our DFT code projects the states on free atoms' orbitals, made orthogonal by Löwdin's method, and our own script averages over energy, so counts and shares are approximate.", "A shell's centre is the mean energy of the middle 80% of its filled states, over all its element's atoms, and its marks are the means around their 10% and 90% points. Its count includes its share of the bonds, so a formally empty shell has one too.", "Energies are from the valence-band top, and states are counted down to −12 eV, or −17 for Rb 4p. A shell may have gaps between its marks, so its centre is a mean and needn't be a level. Weight in a distant band can pull a mark far out, and the centre too.", "The shares of the highest filled and the lowest empty state are means over any states that are degenerate with them. Those within 0.3 eV can differ, since a flatter band nearby can outweigh that state.", "These states are calculated without spin–orbit coupling, which would split Rb 4p and Se 4p.", "The remaining notes are on the crystal's structure and ground state.", "The gap in r²SCAN is typically 20 to 30% too narrow, by our tests."], "caution": "Some of these results are doubtful; see the notes after them.", "values": {"filled_shells": {"Rb 4p": {"electrons_per_atom": 6.0, "centre_eV": -7.71, "lower_mark_eV": -7.8, "upper_mark_eV": -7.6}, "Al 3p": {"electrons_per_atom": 0.8, "centre_eV": -6.14, "lower_mark_eV": -10.1, "upper_mark_eV": -2.2}, "Se 4p": {"electrons_per_atom": 1.4, "centre_eV": -5.62, "lower_mark_eV": -7.4, "upper_mark_eV": -2.7}, "O 2p": {"electrons_per_atom": 5.0, "centre_eV": -2.35, "lower_mark_eV": -6.9, "upper_mark_eV": -0.3}}, "shares_within_0.3_eV_of_the_valence_band_top_percent": {"O 2p": 99, "the rest": 1}, "shares_within_0.3_eV_of_the_conduction_band_bottom_percent": {"O 2p": 31, "Se 4p": 1, "the rest": 67}, "shares_of_the_highest_filled_state_percent": {"O 2p": 99, "the rest": 1}, "shares_of_the_lowest_empty_state_percent": {"O 2p": 28, "Se 4p": 1, "the rest": 71}}, "structure": {"cell": {"a": 5.254, "c": 7.998}, "sites": [["Rb", "1a", 0, 0, 0], ["Al", "1b", 0, 0, 0.5], ["Se", "2d", "1/3", "2/3", 0.2901], ["O", "2d", "1/3", "2/3", 0.0888], ["O", "6i", 0.1629, 0.8371, 0.3555]], "relaxed_in": "r²SCAN", "starting_structure": "a calculated one from the Materials Cloud three-dimensional crystals database, as copied in the data set Massive Atomic Diversity"}, "ground_state": {"method": "r²SCAN", "program": "our DFT code", "energy_above_hull_meV_per_atom": 62, "magnetic_order": "none"}, "notes_on_the_results": {"notes": ["What a shell has below the lowest energy that is counted, as in the 2s bands of N, O and F, is left out, so its count can be short. That limit may run through a band here, so the marks and centres of Al 3p may depend on it.", "The highest energy at which Rb 4p holds most of the states is −7.61 eV, with no empty range between that and the next filled states.", "The rest of the states lies in shells that aren't named, such as most elements' outer s, or in no orbital, as between the atoms. At the conduction-band bottom it is so large that the named shells are a poor description. Most metals' empty p shells aren't projected on, so their neighbours' counts and shares take in part of that weight.", "The remaining notes are on the crystal's structure and ground state.", "The crystal lies 62 meV per atom above another structure of this formula, one from Alexandria in space group P-3."]}, "run_times": {"this_property": ["Our DFT code, r²SCAN single point with density of states (12 atoms, 144 k-points, 1,008-point k-mesh for the density of states): 11 s on 16 vCPUs (AMD EPYC)."]}}